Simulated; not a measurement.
{"title": "On LiF(100), SiCl(CH₃)₃ hands one Cl to one Li atom, and leaves with one of the surface's halogen atoms", "sort": "barrier of a ligand exchange", "process": "A model of a step in thermal atomic layer etching. Materials and reagents are varied systematically, so this pair needn't be a known or workable etch.", "equation": "F* + SiCl(CH₃)₃ → Cl* + SiF(CH₃)₃", "notation": "A star marks what is bound to the surface. Each gas is the one written molecule, though some would condense or form dimers, as those of Al and Ga do strongly.", "surface": "LiF(100). The reacting atom is one of the top Li atoms, chosen for its low coordination. It starts with 5 F as neighbours, of which no F is terminal. Only paths that hand the ligand to that atom were searched.", "series": [{"series": "On fluorides and fluorinated surfaces, SiCl(CH₃)₃ hands one Cl to a metal atom, and leaves with one of the surface's halogen atoms", "what_changes": "the surface", "here": "LiF(100)"}, {"series": "On LiF(100), a reagent hands one Cl to one Li atom, and leaves with one of the surface's halogen atoms", "what_changes": "the reagent", "here": "SiCl(CH₃)₃"}, {"series": "On LiF(100), a compound of Si hands one Cl to one Li atom, and leaves with one of the surface's halogen atoms", "what_changes": "the ligands that stay", "here": "SiCl(CH₃)₃"}, {"series": "On LiF(100), Si(CH₃)₃L hands one L to one Li atom, and leaves with one of the surface's halogen atoms", "what_changes": "the ligand L", "here": "Cl"}], "method": {"slab": "The slab was cut from the crystal, at r²SCAN+rVV10's lattice, as a stoichiometric and nonpolar one whose ending the learned potential PET-MAD chose. Both its sides were relaxed in r²SCAN+rVV10 before its lowest atoms were held. For this record DFT relaxed all but the 60 held atoms of the slab's 150 (Li₇₅F₇₅), in a periodic cell of 11.58 by 11.58 Å at 118° (1.18 nm²) that is 27.5 Å high.", "dft": "Plane-wave PAW DFT, with a cutoff of 570 eV (around which the plane waves fade out), the Γ point alone, Gaussian smearing of 0.02 eV and a dipole correction. Each gas is one molecule in a box, at the same cutoff. Structures were converged on r²SCAN+rVV10's own forces, to 0.03 eV/Å unless a doubt says otherwise, by our optimiser, in which a learned potential only chooses the next point. Each energy is then a single point with a search for lower electronic states, magnetic ones included. The values in HSE06-D3(BJ), rev-vdW-DF2, RPBE and ωB97M-V are such single points on r²SCAN+rVV10's structures, and not those methods' own minima or saddles. RPBE has no dispersion term, so can put a state that dispersion binds, as it does a large adsorbed molecule, far too high.", "search": "Paths were searched with the potential PET-MAD (PET-MAD-S 1.6, learned from r²SCAN without spin), with D3(BJ) added. From 16 choices of reacting atoms it relaxed 241 poses with the bonds half made, tried to climb from 40 of them to saddles, and drove the bonds from 20 other starts, and found 24 paths, repeats included. The choices were of these sorts: Si goes to a bridging F of the same Li atom; Si goes to a bridging F that isn't bonded to that Li atom. 3 of the lowest paths were then tried in DFT. The record gives one that runs downhill from the gas if there is one, and otherwise the lowest, preferring those without side reactions. Each saddle has a negative curvature in DFT, and was followed down on both sides. A lower path, or another reaction altogether, may exist. Any barrier between the gas and the path's start wasn't searched for in DFT. Where a path's products lie above its saddle, it was ranked mostly by their energy in the potential. The potential also searched for deeper bound states, from about 30 starts in which the ligand had already passed. In r²SCAN+rVV10, none had a rise to the products over 0.1 eV above the path's largest.", "zero_point_terms": "They are harmonic, from the vibrations of 15 atoms at and around the reacting bonds, with all the others held. None is given for a value whose free molecule isn't wholly among those atoms.", "warnings": "The optimiser's points go through the program's interface for dynamics, which can warn of a trajectory's energy whenever the search jumps to an unrelated structure. A real change of electronic state at a given structure shows against its single point, and is then listed as a doubt."}, "known_errors": ["This sort missed our check against the temperatures at which chlorosilanes begin to exchange Cl for F on fluoride powders, which tests only an order. Over 14 cases, the path's highest point over the free reagent in r²SCAN+rVV10 put 16 of 22 like pairs (73%) in the measured order, where the mark was 75% and chance gives 50%. No other reagent or sort of surface was tested. Si(CH₃)₄, which doesn't react, lay above SiCl₄ on 5 of the 5 fluorides that have both values, where the mark was 5 of 6. No single step's measured barrier was found.", "A search with twice the effort and another seed led DFT to a highest saddle or a product over 0.1 eV lower in 8 of 28 repeated cases (by up to 1.19 eV), and to another sort of outcome in 3. On bare oxides alone, it found a lower one in 4 of 7. A finer k-mesh changed 14 cases' energies by 0.003 eV on average (0.4% of their mean size), and by at most 0.01.", "Molecules and crystals passed our check of the changes between like cases, against measured or tabulated enthalpies, which include the vibrations that these energies lack. r²SCAN+rVV10's mean errors, with their shares of the enthalpies' mean size, were 0.17 eV (5%) for 19 sublimations of halides, 0.10 eV (9%) for 13 gaseous dimers and adducts, 0.31 eV (33%) for 9 gas reactions that each exchange two to four F for Cl (half of it from InF₃ alone) and 0.33 eV (35%) for 4 reactions that form gaseous acetylacetonates. In the first two groups its values mostly lie above the enthalpies. On r²SCAN+rVV10's structures the four shares were 4, 8, 50 and 52% in HSE06-D3(BJ); 11, 10, 39 and 46% in rev-vdW-DF2; 43, 42, 41 and 53% in RPBE; 4, 5, 35 and 24% in ωB97M-V.", "Energies are electronic ones, extrapolated to no smearing, with no zero-point, thermal or entropy terms and no spin–orbit coupling. They hold for this slab and coverage, and the slab's size wasn't varied for this case."], "doubts": ["Some of these results are doubtful; see the notes after them."], "reacting_bonds": {"site_and_mechanism": "Si goes to a bridging F of the same Li atom", "bonds_to_form": ["Cl152–Li52", "Si151–F124"], "bonds_to_break": ["Si151–Cl152"], "bonds_free_to_break_or_stay": ["F124–Li52"]}, "outcome": "One saddle was found on the path. The step's largest rise is from the path's start to the products apart.", "values": [{"quantity": "barrier", "definition": "The energy of the saddle less that of the path's start.", "eV": {"r²SCAN+rVV10": 1.35, "HSE06-D3(BJ)": 1.35, "rev-vdW-DF2": 1.35, "RPBE": 1.6, "ωB97M-V": 1.35}, "agreement": "The slab's 4 methods with dispersion span 0.00 eV, or 0% of r²SCAN+rVV10's value.", "zero_point_term_to_add_eV": {"r²SCAN+rVV10": -0.02}}, {"quantity": "saddle's energy from the gas", "definition": "The energy of the saddle less that of the reactants apart. It's negative where the saddle lies below the gas's level.", "eV": {"r²SCAN+rVV10": 0.98, "HSE06-D3(BJ)": 0.76, "rev-vdW-DF2": 1.07, "RPBE": 1.85, "ωB97M-V": 1.0}, "agreement": "The slab's 4 methods with dispersion agree on the sign, and span 0.31 eV, or 32% of r²SCAN+rVV10's value. RPBE, without dispersion, has the same sign as r²SCAN+rVV10."}, {"quantity": "reverse barrier", "definition": "The energy of the saddle less that of the path's end.", "eV": {"r²SCAN+rVV10": 0.53, "HSE06-D3(BJ)": 0.59, "rev-vdW-DF2": 0.56, "RPBE": 0.74, "ωB97M-V": 0.57}, "agreement": "The slab's 4 methods with dispersion span 0.06 eV, or 11% of r²SCAN+rVV10's value.", "zero_point_term_to_add_eV": {"r²SCAN+rVV10": -0.04}}, {"quantity": "largest rise", "definition": "Each method's own largest rise from one state to a later one, between the reactants and the products, among the states that it calculated. In r²SCAN+rVV10 it's from the path's start to the products apart.", "eV": {"r²SCAN+rVV10": 1.95, "HSE06-D3(BJ)": 2.06, "rev-vdW-DF2": 1.74, "RPBE": 1.85, "ωB97M-V": 1.89}, "agreement": "The slab's 4 methods with dispersion span 0.32 eV, or 16% of r²SCAN+rVV10's value."}, {"quantity": "adsorption energy", "definition": "The energy of the path's start less that of the reactants apart. It's negative where the gas binds, before it reacts. Only places near the reacting sites were searched.", "eV": {"r²SCAN+rVV10": -0.36, "HSE06-D3(BJ)": -0.59, "rev-vdW-DF2": -0.28, "RPBE": 0.25, "ωB97M-V": -0.35}, "agreement": "The slab's 4 methods with dispersion agree on the sign, and span 0.31 eV, or 86% of r²SCAN+rVV10's value. RPBE, without dispersion, has the opposite sign to r²SCAN+rVV10."}, {"quantity": "reaction energy", "definition": "The energy of the products apart less that of the reactants apart. It's negative where the step releases energy. The surface after was relaxed from this path's end, and may not be in its lowest form.", "eV": {"r²SCAN+rVV10": 1.59, "HSE06-D3(BJ)": 1.47, "rev-vdW-DF2": 1.46, "RPBE": 1.17, "ωB97M-V": 1.53}, "agreement": "The slab's 4 methods with dispersion agree on the sign, and span 0.13 eV, or 8% of r²SCAN+rVV10's value. RPBE, without dispersion, has the same sign as r²SCAN+rVV10."}, {"quantity": "reaction energy before anything leaves", "definition": "The energy of the path's end less that of the reactants apart.", "eV": {"r²SCAN+rVV10": 0.45, "HSE06-D3(BJ)": 0.17, "rev-vdW-DF2": 0.51, "RPBE": 1.12, "ωB97M-V": 0.43}, "agreement": "The slab's 4 methods with dispersion agree on the sign, and span 0.34 eV, or 76% of r²SCAN+rVV10's value. RPBE, without dispersion, has the same sign as r²SCAN+rVV10."}, {"quantity": "desorption energy of what leaves", "definition": "The energy of the products apart less that of the path's end. It includes the surface's relaxation afterwards, and no barrier to it was searched for.", "eV": {"r²SCAN+rVV10": 1.14, "HSE06-D3(BJ)": 1.3, "rev-vdW-DF2": 0.95, "RPBE": 0.06, "ωB97M-V": 1.1}, "agreement": "The slab's 4 methods with dispersion agree on the sign, and span 0.35 eV, or 31% of r²SCAN+rVV10's value. RPBE, without dispersion, has the same sign as r²SCAN+rVV10."}, {"quantity": "reaction energy once the surface has settled", "definition": "The same equation's energy, with the surface after in the lowest form that a separate search found for the ligand on that atom. It was relaxed by DFT, at a cutoff of 570 eV throughout, and no path to it was calculated. This record's doubts don't cover that form.", "eV": {"r²SCAN+rVV10": -0.1, "rev-vdW-DF2": 0.01, "RPBE": 0.11, "HSE06-D3(BJ)": -0.2, "ωB97M-V": -0.13}, "agreement": "The slab's 4 methods with dispersion lie on both sides of zero, and span 0.21 eV. RPBE, without dispersion, has the opposite sign to r²SCAN+rVV10."}], "states": {"about": "All of these are r²SCAN+rVV10's, unless a key names another method. An atom's number is its place in the cell, and a bonded neighbour is any atom within about 1.3 times the sum of the covalent radii, which at a saddle can be a mere contact. Energies count from the surface before the step, with any arriving gas far away. An imaginary wavenumber is from DFT's curvature along a direction that the optimiser's model gave, so its size is a lower limit. A slab's gap and edges are those of the whole thin slab at its k-points, surface states and underside included, so they aren't the material's own. Where a molecule has no bound empty level, its LUMO is a state of its box. The dipole is the whole cell's, and is positive where its positive end is on top.", "in_order": [{"state": "the surface before the step", "is": "a minimum", "lengths_Å": {"F124–Li52": 1.99}, "bonded_neighbours_Å": {"Li52": "F110 1.95, F129 1.99, F124 1.99, F122 1.99, F123 1.99", "F124": "Li46 1.98, Li53 1.99, Li52 1.99, Li74 1.99, Li51 2.00"}, "bader_charges_e": {"Li52": 0.92, "F124": -0.91}, "gap_eV": {"r²SCAN+rVV10": 7.77, "HSE06-D3(BJ)": 8.75}, "band_edges_from_the_vacuum_eV": {"r²SCAN+rVV10": {"highest_filled": -8.18, "lowest_empty": -0.41}, "HSE06-D3(BJ)": {"highest_filled": -9.27, "lowest_empty": -0.53}}, "dipole_e_Å": -0.02}, {"state": "the arriving gas", "is": "a molecule of SiC₃H₉Cl", "lengths_Å": {"Si151–Cl152": 2.08}, "bonded_neighbours_Å": {"Si151": "C157 1.86, C153 1.86, C161 1.86, Cl152 2.08", "Cl152": "Si151 2.08"}, "bader_charges_e": {"Si151": 2.96, "Cl152": -0.81}, "homo_lumo_gap_eV": {"r²SCAN+rVV10": 7.08, "HSE06-D3(BJ)": 7.34}}, {"state": "the path's start", "is": "a minimum", "energy_eV": -0.36, "lengths_Å": {"Cl152–Li52": 2.74, "Si151–F124": 3.7, "Si151–Cl152": 2.09, "F124–Li52": 2.01}, "bonded_neighbours_Å": {"Li52": "F129 2.00, F122 2.00, F124 2.01, F123 2.01, F110 2.02, Cl152 2.74", "F124": "Li46 1.98, Li53 1.99, Li74 2.00, Li52 2.01, Li51 2.01", "Si151": "C161 1.86, C153 1.86, C157 1.86, Cl152 2.09", "Cl152": "Si151 2.09, Li52 2.74"}, "bader_charges_e": {"Li52": 0.92, "F124": -0.91, "Si151": 2.95, "Cl152": -0.81, "sum over the atoms from the gas": 0.0}, "gap_eV": {"r²SCAN+rVV10": 6.84, "HSE06-D3(BJ)": 7.22}, "dipole_e_Å": 0.2}, {"state": "the saddle", "is": "a saddle", "energy_eV": 0.98, "lengths_Å": {"Cl152–Li52": 2.32, "Si151–F124": 1.9, "Si151–Cl152": 2.35, "F124–Li52": 2.38}, "angles_deg": {"Si151–Cl152–Li52": 97, "F124–Li52–Cl152": 71, "Cl152–Si151–F124": 79, "Li52–F124–Si151": 110}, "imaginary_wavenumber_per_cm": 98, "bonded_neighbours_Å": {"Li52": "F129 1.90, F123 2.02, F122 2.02, F110 2.15, F124 2.38, Cl152 2.32", "F124": "Si151 1.90, Li46 2.13, Li53 2.26, Li74 2.28, Li52 2.38", "Si151": "C157 1.87, C153 1.89, C161 1.91, F124 1.90, Cl152 2.35", "Cl152": "Li52 2.32, Si151 2.35"}, "bader_charges_e": {"Li52": 0.91, "F124": -0.92, "Si151": 2.95, "Cl152": -0.8}, "gap_eV": {"r²SCAN+rVV10": 5.28, "HSE06-D3(BJ)": 5.75}, "dipole_e_Å": -0.49, "other_bonds_since_the_reactants": "Li46–C161 and Li46–H163 formed, and Li51–F124 parted"}, {"state": "the path's end", "is": "a minimum", "energy_eV": 0.45, "lengths_Å": {"Cl152–Li52": 2.4, "Si151–F124": 1.69, "Si151–Cl152": 3.95, "F124–Li52": 2.56}, "bonded_neighbours_Å": {"Li52": "F129 1.84, F123 1.98, F122 2.13, Cl152 2.40", "F124": "Si151 1.69, Li46 2.24, Li74 2.36, Li53 2.36", "Si151": "F124 1.69, C157 1.84, C153 1.84, C161 1.85", "Cl152": "Li62 2.40, Li52 2.40"}, "bader_charges_e": {"Li52": 0.91, "F124": -0.92, "Si151": 3.03, "Cl152": -0.88}, "gap_eV": {"r²SCAN+rVV10": 4.88, "HSE06-D3(BJ)": 5.39}, "dipole_e_Å": -0.33, "other_bonds_since_the_reactants": "Li62–Cl152 formed, and Li51–F124, Li52–F110 and Li62–F113 parted"}, {"state": "the surface after the step", "is": "a minimum", "lengths_Å": {"Cl152–Li52": 2.28}, "bonded_neighbours_Å": {"Li52": "F129 1.84, F123 1.93, F122 2.37, Cl152 2.28", "Cl152": "Li52 2.28, Li62 2.32"}, "bader_charges_e": {"Li52": 0.91, "Cl152": -0.9}, "gap_eV": {"r²SCAN+rVV10": 4.56, "HSE06-D3(BJ)": 5.14}, "band_edges_from_the_vacuum_eV": {"r²SCAN+rVV10": {"highest_filled": -6.31, "lowest_empty": -1.75}, "HSE06-D3(BJ)": {"highest_filled": -6.94, "lowest_empty": -1.8}}, "dipole_e_Å": -0.85, "other_bonds_since_the_reactants": "Li62–Cl152 formed, and Li52–F110, Li62–F113 and Li62–F123 parted"}, {"state": "the leaving gas", "is": "a molecule of SiC₃H₉F", "lengths_Å": {"Si151–F124": 1.61}, "bonded_neighbours_Å": {"F124": "Si151 1.61", "Si151": "F124 1.61, C157 1.86, C161 1.86, C153 1.86"}, "bader_charges_e": {"F124": -0.88, "Si151": 3.06}, "homo_lumo_gap_eV": {"r²SCAN+rVV10": 7.31, "HSE06-D3(BJ)": 7.63}}]}, "structures": {"about": "Positions in Å of the reacting groups and the atoms that hold them, with the vacuum along +z. The minima and saddles are r²SCAN+rVV10's. The slab is periodic in its plane, so two bonded atoms may be printed a cell apart.", "the path's start": "Li46 9.20 3.74 13.90; Li51 7.49 4.78 11.99; Li52 5.79 5.80 14.01; Li53 6.45 3.07 13.92; Li62 3.07 5.11 13.94; Li74 8.51 6.49 13.92; F110 5.79 5.79 11.99; F122 6.83 7.51 13.97; F123 4.76 4.08 13.98; F124 7.51 4.76 14.00; F129 4.08 6.82 13.98; Si151 6.97 4.63 17.66; Cl152 5.70 6.01 16.74; C153 6.54 4.66 19.46; H154 5.50 4.36 19.63; H155 7.18 3.98 20.02; H156 6.67 5.66 19.88; C157 6.65 2.95 16.92; H158 6.86 2.16 17.65; H159 5.62 2.84 16.59; H160 7.30 2.76 16.06; C161 8.72 5.20 17.37; H162 8.88 6.20 17.77; H163 9.42 4.52 17.85; H164 8.96 5.22 16.30", "the saddle": "Li46 9.29 3.71 14.04; Li51 7.48 4.77 11.84; Li52 5.66 5.88 14.16; Li53 6.41 2.97 14.04; Li62 3.07 5.11 13.95; Li74 8.56 6.58 14.01; F110 5.83 5.77 12.02; F122 6.85 7.50 13.92; F123 4.79 4.07 13.97; F124 7.60 4.70 14.87; F129 4.04 6.84 13.92; Si151 7.53 4.45 16.75; Cl152 5.84 6.05 16.47; C153 7.83 5.31 18.41; H154 6.90 5.54 18.93; H155 8.46 4.69 19.06; H156 8.35 6.25 18.26; C157 6.40 2.96 16.85; H158 6.22 2.72 17.89; H159 5.43 3.15 16.39; H160 6.85 2.08 16.39; C161 9.30 3.74 16.59; H162 9.60 3.38 17.57; H163 9.38 2.89 15.91; H164 10.04 4.50 16.29", "the path's end": "Li46 9.36 3.66 13.93; Li51 7.45 4.78 11.81; Li52 5.40 5.88 14.53; Li53 6.39 2.93 13.94; Li62 3.02 5.15 14.37; Li74 8.57 6.61 13.96; F110 5.83 5.77 11.93; F122 6.81 7.42 14.07; F123 4.88 4.06 13.95; F124 7.63 4.68 14.93; F129 4.04 6.91 13.84; Si151 7.81 4.42 16.59; Cl152 4.04 5.60 16.49; C153 7.56 6.08 17.35; H154 6.53 6.42 17.20; H155 7.74 6.03 18.42; H156 8.25 6.82 16.93; C157 6.56 3.13 17.01; H158 6.60 2.91 18.08; H159 5.55 3.49 16.78; H160 6.76 2.19 16.47; C161 9.55 3.81 16.80; H162 9.72 3.63 17.87; H163 9.74 2.87 16.29; H164 10.29 4.55 16.47"}, "notes_on_the_results": {"doubts": ["This path leaves the surface 1.69 eV above its lowest form, so its reaction energy, and any rise to its products, overstate what the exchange has to cost."]}, "run_times": ["search for a molecule's low forms with the learned potential OrbMol-v2, 2 runs (14 atoms): 22 to 32 s each on 8 vCPUs (AMD EPYC).", "search for the step's paths with the learned potential PET-MAD and D3(BJ) (164 atoms): 6,391 s on 16 vCPUs (AMD EPYC).", "r²SCAN+rVV10 relaxation, with the learned potential PET-MAD choosing the steps, 6 runs (150 to 164 atoms): 31 to 227 s each on 16 vCPUs (AMD EPYC, Intel Xeon).", "r²SCAN+rVV10 single point, with a search for lower electronic states, 9 runs (150 to 164 atoms): 37 to 131 s each on 16 vCPUs (AMD EPYC, AMD EPYC 9755, Intel Xeon 6975P-C).", "r²SCAN+rVV10 relaxation of a molecule in the DFT code, with the learned potential PET-MAD choosing the steps, 3 runs (14 atoms): 24 to 39 s each on 8 vCPUs (AMD EPYC, Intel Xeon).", "r²SCAN+rVV10 single point of a molecule in the DFT code, with a search for lower electronic states, 5 runs (14 atoms): 28 to 63 s each on 8 vCPUs (AMD EPYC, Intel Xeon).", "r²SCAN+rVV10 search for saddles and their ends in the DFT code, with the learned potential PET-MAD choosing the steps (164 atoms): 4,399 s on 16 vCPUs (Intel Xeon).", "rev-vdW-DF2 single point of a molecule in the DFT code, with a search for lower electronic states, 4 runs (14 atoms): 29 to 47 s each on 8 vCPUs (AMD EPYC, Intel Xeon).", "RPBE single point of a molecule in the DFT code, with a search for lower electronic states, 4 runs (14 atoms): 9 to 30 s each on 8 vCPUs (AMD EPYC).", "HSE06-D3(BJ) single point of a molecule in the DFT code, with a search for lower electronic states, 4 runs (14 atoms): 29 to 60 s each on 8 vCPUs (AMD EPYC).", "ωB97M-V single point of a molecule in the DFT code, with a search for lower electronic states, 2 runs (14 atoms): 86 to 158 s each on 8 vCPUs (AMD EPYC).", "rev-vdW-DF2 single point, with a search for lower electronic states, 2 runs (150 atoms): 28 to 60 s each on 16 vCPUs (AMD EPYC).", "RPBE single point, with a search for lower electronic states, 2 runs (150 atoms): 17 to 54 s each on 16 vCPUs (AMD EPYC, Intel Xeon).", "HSE06-D3(BJ) single point, with a search for lower electronic states (150 atoms): 21 s on one H200.", "ωB97M-V single point, with a search for lower electronic states (150 atoms): 25 s on one H200.", "rev-vdW-DF2 single points on 4 structures in the DFT code, with a search for lower electronic states (164 atoms): 163 s on 16 vCPUs (AMD EPYC).", "RPBE single points on 4 structures in the DFT code, with a search for lower electronic states (164 atoms): 136 s on 16 vCPUs (AMD EPYC).", "HSE06-D3(BJ) single points on 4 structures in the DFT code, with a search for lower electronic states (164 atoms): 63 s on one H100.", "ωB97M-V single points on 4 structures in the DFT code, with a search for lower electronic states (164 atoms): 101 s on one H100.", "r²SCAN+rVV10 force constants by finite differences in the DFT code, 5 runs (150 to 164 atoms): 950 to 2,689 s each on 16 vCPUs (AMD EPYC, Intel Xeon 6975P-C).", "r²SCAN+rVV10 force constants by finite differences in the DFT code, 2 runs (14 atoms): 211 to 285 s each on 8 vCPUs (AMD EPYC, AMD EPYC 9755).", "search for bound states with the learned potential PET-MAD and D3(BJ) (164 atoms): 434 s on 16 vCPUs (AMD EPYC).", "search for low forms with the learned potential PET-MAD and D3(BJ) (150 atoms): 1,852 s on 16 vCPUs (AMD EPYC).", "HSE06-D3(BJ) single point, with a search for lower electronic states (150 atoms): 218 s on 16 vCPUs (AMD EPYC).", "ωB97M-V single point, with a search for lower electronic states (150 atoms): 741 s on 16 vCPUs (AMD EPYC).", "r²SCAN+rVV10 relaxation of a molecule in the DFT code, with the learned potential OrbMol-v2 choosing the steps, 2 runs (14 atoms): 19 to 33 s each on 16 vCPUs (AMD EPYC).", "a run of the DFT code that needed more memory, 2 runs (14 atoms): 55 to 87 s each on 8 vCPUs (AMD EPYC).", "ωB97M-V single point of a molecule in the DFT code, with a search for lower electronic states, 2 runs (14 atoms): 18 to 19 s each on one H200."]}